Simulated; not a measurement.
{"formula": "Na2LiAlF6", "space_group": "P2_1/c", "property": "surface energy and band edges", "of": {"face": "(0 1 0)", "termination": "F, with F at 0.45 Å beneath it as cut"}, "method": {"name": "r²SCAN on a slab, with HSE06 for the band edges that are marked so", "program": "dft", "known_error": "In our tests on ten faces, ionisation energies were on average 0.4 eV off in HSE06 and 0.8 in r²SCAN, and up to 1.1 and 1.7 too low (MgO), and seven faces' affinities 0.3 and 0.4 eV off on average, and up to 0.9 and 1.2; the surface energy is untested."}, "notes": ["The band edges are the crystal's own, and leave out the face's states in the gap.", "The cut isn't flat, but goes round some atoms.", "The cut breaks 20.6 Na–F (2.30 to 2.59 Å) and 10.3 Li–F (2.02 to 2.03 Å) bonds per nm², for the two new faces together.", "The slab is bare and stoichiometric. A learned potential (PET-OMat) chose its cut and starting positions, from which r²SCAN relaxed it, with its middle held. A reconstruction may have been missed.", "The remaining notes are on the crystal's structure and ground state.", "The gap of a halide in r²SCAN is typically 25 to 35% too narrow, by our tests."], "caution": "Some of these results are doubtful; see the notes after them.", "structure": {"cell": {"a": 5.222, "b": 5.338, "c": 9.063, "beta": 125.05}, "sites": [["Na", "4e", 0.239, 0.0468, 0.7497], ["Li", "2a", 0, 0, 0], ["Al", "2d", 0.5, 0, 0.5], ["F", "4e", 0.1816, 0.1935, 0.4605], ["F", "4e", 0.2674, 0.7225, 0.457], ["F", "4e", 0.3432, 0.0217, 0.2636]], "relaxed_in": "r²SCAN", "starting_structure": "a measured one from the Crystallography Open Database", "slab": {"atoms": 60, "thickness_A": 16.0, "surface_cell": {"a": 5.22, "b": 7.42, "gamma": 90.1}}}, "values": {"surface_energy_J_per_m2": 0.63, "ionisation_energy_eV": 9.76, "electron_affinity_eV": 1.21, "ionisation_energy_hse06_eV": 10.9, "electron_affinity_hse06_eV": 0.96, "gap_at_face_eV": 6.99, "filled_surface_states_above_valence_top_eV": 1.06, "empty_surface_states_below_conduction_bottom_eV": 0.5, "tensile_surface_stress_averaged_over_directions_N_per_m": -0.1, "outer_atoms_move_out_from_slab_middle_A": {"F": -0.12}}, "ground_state": {"method": "r²SCAN", "program": "dft", "energy_above_hull_meV_per_atom": 0, "magnetic_order": "none"}, "notes_on_the_results": {"notes": ["The gap is wider than any in our tests, so the band edges may be off by more than in those.", "The remaining notes are on the crystal's structure and ground state.", "Learned potentials relaxed some other structures of this formula and put them higher, and DFT didn't calculate them, so one may still be lower."]}, "run_times": {"this_property": ["The learned potential PET-OMat, first guess at the structure, which DFT may not use (20 atoms): 8 s on 4 vCPUs (AMD EPYC).", "The learned potential PET-OMat, screening and relaxations of candidate slabs, 4 runs (at most 128 atoms): from 79 s (1 face) to 9.8 min (14 faces) on 16 vCPUs (AMD EPYC), summing to 14 min.", "r²SCAN relaxation in a fixed cell, 8 runs (cell with vacuum): from 18 s (40 atoms, 9 k-points, 6 steps) to 34 s (60 atoms, 12 k-points, 6 steps) on 16 vCPUs (AMD EPYC), summing to 3.2 min.", "r²SCAN single point, 10 runs (cell with vacuum): from 9 s (40 atoms, 16 k-points) to 27 s (60 atoms, 16 k-points) on 16 vCPUs (AMD EPYC), summing to 3.0 min.", "r²SCAN single point, 6 runs: from 10 s (20 atoms, 60 k-points) to 26 s (40 atoms, 6 k-points, cell with vacuum) on 4 vCPUs (AMD EPYC), summing to 1.7 min.", "r²SCAN single point with band energies, 4 runs (60 atoms, cell with vacuum): from 49 s (12 k-points, bands at 22 k-points) to 70 s (16 k-points, bands at 38 k-points) on 16 vCPUs (AMD EPYC), summing to 3.9 min.", "r²SCAN single point with band energies, 2 runs (20 atoms, bands at 1 k-point): 7 s (24 k-points) and 9 s (36 k-points) on 4 vCPUs (AMD EPYC).", "HSE06 single point with band energies (20 atoms, 24 k-points, bands at 2 k-points): 15 s on 16 vCPUs (AMD EPYC).", "HSE06 single point, 4 runs (40 atoms, cell with vacuum): from 29 s to 42 s (both of those: 9 k-points) on 16 vCPUs (AMD EPYC), summing to 2.4 min.", "Together these used 7.4 vCPU-hours.", "These runs were for 4 cuts of its faces together."]}}